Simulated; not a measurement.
{"material": "amorphous B₇₄Si₁₇O₉ at 2.063 g/cm³", "nominal_atomic_percent": {"B": 74.0, "O": 9.0, "Si": 17.0}, "how_its_cells_were_made": "Learned potentials (NEPs) cooled 6 melts of about 100 atoms (starting temperature 2200 to 2700 K) at 21 to 340 K/ps, at the stated density. Of several coolings of each, the amorphous one of lowest energy was annealed by the learned potential PET-MAD. The amorphous ones were 3 from NEP89 and 3 from the NEP fitted to PBEsol. VASP, in r²SCAN+rVV10 without spin, then relaxed each glass's atoms at 0 K. Springs hindered gas molecules from forming while it was hot. The density is an input. So fast a quench leaves far more dangling bonds than a real film has, and the composition may really crystallise or unmix.", "cell": "Number 1 of 6. One cell's values scatter about the glass's.", "atoms_in_the_cell": {"B": 74, "O": 9, "Si": 17}, "structure": {"method": "A learned potential's quench, last relaxed in r²SCAN+rVV10 by our DFT code.", "cubic_cell_side_angstrom": 10.459, "positions_angstrom": {"B": [[0.41, 5.22, 3.12], [10.19, 9.63, 3.07], [1.69, 8.73, 8.09], [4.9, 9.57, 2.46], [7.44, 9.06, 8.3], [5.18, 3.11, 8.81], [3.21, 6.61, 1.66], [9.65, 7.14, 8.02], [8.01, 9.3, 5.1], [2.04, 7.21, 9.11], [2.61, 0.29, 4.24], [10.0, 2.19, 2.76], [9.49, 5.29, 1.86], [0.91, 0.38, 3.79], [9.44, 6.96, 5.01], [8.83, 3.9, 9.57], [1.65, 5.83, 1.84], [6.57, 6.68, 4.58], [6.43, 6.22, 8.14], [5.25, 0.81, 5.41], [7.95, 5.89, 5.4], [3.84, 9.79, 3.78], [3.63, 6.48, 9.39], [5.6, 5.58, 3.65], [7.61, 8.03, 3.85], [0.13, 6.59, 2.07], [9.88, 4.28, 0.47], [5.24, 9.5, 4.81], [7.63, 8.45, 6.6], [4.91, 7.32, 8.48], [9.16, 8.73, 8.68], [7.31, 5.18, 3.91], [3.83, 10.19, 5.51], [7.64, 4.19, 5.23], [10.09, 8.63, 10.25], [0.96, 7.03, 7.81], [1.55, 4.2, 2.37], [7.51, 5.05, 9.26], [1.11, 4.09, 0.72], [0.25, 9.64, 8.83], [6.07, 4.01, 4.41], [1.84, 0.28, 0.6], [8.79, 0.08, 2.33], [10.32, 9.51, 1.3], [9.17, 7.27, 9.68], [2.7, 1.75, 0.43], [0.05, 0.83, 8.99], [6.42, 7.86, 9.3], [6.2, 1.61, 6.7], [9.43, 8.49, 5.95], [0.02, 8.59, 7.37], [6.53, 3.77, 9.82], [4.87, 7.77, 10.15], [6.19, 7.93, 7.61], [6.37, 7.37, 0.51], [1.39, 8.63, 9.83], [5.16, 1.43, 8.34], [3.67, 4.29, 2.49], [6.05, 4.56, 8.29], [0.11, 5.77, 4.66], [10.3, 8.11, 2.57], [2.14, 3.23, 10.17], [0.24, 5.8, 0.49], [10.4, 3.67, 2.07], [4.64, 5.52, 2.18], [9.26, 8.48, 4.14], [6.94, 6.85, 6.44], [4.69, 6.34, 0.65], [8.67, 6.95, 6.58], [7.63, 6.61, 9.91], [7.89, 5.24, 2.35], [6.46, 8.34, 5.15], [0.41, 6.93, 9.71], [3.61, 1.49, 5.01]], "O": [[0.57, 0.27, 1.06], [8.88, 1.44, 2.4], [0.43, 1.66, 3.7], [7.68, 10.0, 1.77], [3.2, 2.66, 5.67], [2.32, 9.38, 0.39], [4.08, 0.48, 8.31], [3.88, 1.84, 1.09], [2.73, 3.57, 2.97]], "Si": [[7.12, 0.56, 8.29], [6.49, 1.73, 10.3], [3.43, 4.33, 9.08], [3.38, 9.74, 7.39], [6.09, 3.61, 6.47], [0.84, 5.39, 6.55], [2.38, 3.47, 6.83], [8.76, 1.83, 9.47], [6.56, 5.25, 0.84], [9.79, 3.83, 7.75], [7.25, 0.73, 5.0], [8.34, 2.65, 6.17], [3.72, 8.53, 1.12], [5.17, 1.03, 1.76], [1.15, 2.44, 8.51], [5.72, 2.09, 3.79], [6.72, 8.63, 2.12]]}}, "density": {"method": "It's an input.", "g_per_cm3": 2.06}, "pressure": {"method": "The static pressure at that density, in r²SCAN+rVV10 by our DFT code.", "known_error": "It was within 1.5 GPa of VASP's in 19 films. It depends on the quench, and isn't a prediction of a deposited film's stress.", "gpa": -5.5}, "thermal_conductivity": {"method": "Calculated by the harmonic theory of Allen and Feldman, in r²SCAN+rVV10 without spin, by our plane-wave PAW DFT code. That relaxed the cell's atoms again at its volume, to 0.003 eV/Å, and found its force constants by perturbation theory, at 500 eV and the k-point (¼, ¼, ¼). They were interpolated to 4×4×4 wavevectors. The long-ranged forces of the Born charges are left out in this cell, where the filled and empty levels at that k-point, which may be a defect's, lie within 0.5 eV, and the levels there are smeared by 0.05 eV. A mode's diffusivity sums its couplings to the others by the heat flux, and we gave that sum's delta function a Gaussian's standard deviation of 1.7 meV, which is four spacings of the lower half of the modes. The modes have Bose–Einstein statistics, and the structure is frozen at every temperature. Anharmonicity, the long free paths of sound waves, any electrons' heat and a film's interfaces are left out.", "known_error": "It failed its check, and can read far too low. For 17 films of silicon nitride, silicon and carbon at room temperature, it gave a median 0.7 of the measured value, and 0.4 to 1.0 for eight in ten. It told them apart no better than one constant does. Hydrogenated silicon came out at a third of the measured value, and a bulk diamond-like carbon at under a tenth. Three carbon films read 0.8 to 1.5 at room temperature, and 0.4 to 0.9 at 100 K.", "cautions": ["Some of these results are doubtful; see the notes after them."], "at_300_k_w_per_m_k": 0.878, "along_x_y_and_z_at_300_k_w_per_m_k": [0.893, 0.925, 0.817], "by_temperature_w_per_m_k": {"100 K": 0.376, "150 K": 0.566, "200 K": 0.706, "250 K": 0.806, "300 K": 0.878, "400 K": 0.969, "500 K": 1.02, "600 K": 1.05}, "notes_on_the_results": {"cautions": ["In this cell, halving or doubling the Gaussian changes the value at 100 K by 12%."]}}, "run_times": ["r²SCAN+rVV10 relaxation, perturbation theory and Allen–Feldman sums in our DFT code (100 atoms): 444 s on 16 vCPUs (AMD EPYC)."]}